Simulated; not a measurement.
{"material": "amorphous SiO₂/largely crystalline HfO₂ with an oxide layer of 75% Li and 25% Pb", "family": "dipole layers between amorphous silica and largely crystalline hafnia", "design": {"dopant": "Li", "codopant": "Pb", "share": 25}, "added_cations_1e14_per_cm2": {"Li": 5.44, "Pb": 1.81}, "method": "Learned potentials made this structure. NEP89 quenched the two films, and PET-MAD relaxed them, and then, with every mass set to 25 u, melted the middle of the stack at 5000 K, held it at 3200 K for 4.5 ps, cooled it to 1400 K in 9 ps and then to 100 K, and relaxed it. r²SCAN at 500 eV (PAW, Γ point, dipole correction) then relaxed it for up to 12 steps, towards 0.12 eV/Å. Atoms tagged 0 stayed where the potentials put them, and those tagged 2 moved as one body. The undoped stacks' and crystalline oxides' values were calculated beforehand in the DFT code, with the same PAW files. A threshold shift is the vacuum step of a blank, which is the same stack with a layer of HfO₂, less this stack's.", "check_against_measurements": "This method missed its check: for six elements, differences between mean shifts were 0.32 V off, where 0.25 was allowed and predicting no change gives 0.44. That supports a large change's direction, and not its size. The other quantities are unchecked. No measured shift was compared for Li. No measured shift was compared for Pb.", "limits": "There is no silicon channel, gate metal or fixed charge, and the layer was put at the interface by hand. The potentials have no explicit long-range electrostatics. PET-MAD's energies favour large dipoles more than r²SCAN's do, so it probably exaggerates differences between layers. The slab's free faces can set its gap. The melt's height is fixed by an assumed volume for each oxide, which the added thickness mostly repeats.", "note": "This is one small glass. Its step scatters from glass to glass by 0.6 to 1.2 V, depending on the layer, so only the mean of many is a prediction. A state's shares are as the DFT code divides it among the atoms, and another division would give other shares.", "zero_of_the_shifts": "The blank only adds HfO₂ to HfO₂, which should shift nothing, yet its vacuum step lies 0.26 ± 0.05 V from that of the stack with no layer, for an unknown cause. So the zero of these shifts is unsure by about that much, and those from the blank were mostly more negative than the measured ones.", "threshold_shift_of_all_cells_V": {"mean": -0.996, "standard_error": 0.079, "cells": 126, "mean_from_the_stack_with_no_layer": -0.726}, "r2SCAN": {"vacuum_step_hafnia_less_silica_eV": -1.465, "slab_gap_eV": 4.22, "highest_filled_state_shares": {"Si": 0.02, "O": 0.94, "Hf": 0.02, "Pb": 0.0, "Li": 0.02}, "lowest_empty_state_shares": {"Si": 0.04, "O": 0.41, "Hf": 0.01, "Pb": 0.54, "Li": 0.01}, "threshold_shift_V": -0.228, "largest_force_left_eV_per_angstrom": 0.106, "dopants": {"Li": {"effective_coordination_number": 2.89, "oxygen_bond_angstrom": 1.97, "share_of_its_oxygens_on_Si": 0.75, "share_of_its_oxygens_on_Hf": 0.56}, "Pb": {"effective_coordination_number": 3.04, "oxygen_bond_angstrom": 2.317, "share_of_its_oxygens_on_Si": 1.0, "share_of_its_oxygens_on_Hf": 0.0}}, "Si_O_Si_bridges": 41, "oxygens_on_one_Si": 14, "O_O_bonds": 0}, "structure_from_the_learned_potentials": {"cell_angstrom": [10.5, 10.5, 28.0], "elements": "Si O O O O O Si O O O O O Si Si O Si O O O Si O O O Si O Si Si Si O O Si Si O Si Si Si O O O Si Si O Si O O Si O O O O O Si O Si O O O O Si O Si O Si O O O O O O O O O O O O O O O Hf Hf O O O O O Hf Hf Hf Hf O O O O O O O Hf O Hf Hf O Hf O Hf Hf O O O O O Hf O O O O O O Hf O O O Hf O O Hf Hf O Hf O O Hf O Hf Hf O Hf O O O O O O Hf Hf Pb Li Li Li Li O O Li O O O Li Pb", "tags": "1101111100111111100001001000011101100010000010000010101010100010111001111112221212212121112122112122222122211121121221121211111222122122111222111111111111111", "positions_angstrom": [[8.394, 1.379, 13.872], [1.588, 7.056, 12.87], [5.498, 1.942, 7.802], [5.08, 7.381, 11.686], [9.021, 10.43, 17.184], [3.488, 8.165, 9.861], [2.566, 6.868, 9.441], [10.254, 6.782, 14.281], [8.62, 5.064, 6.702], [3.021, 6.167, 8.009], [2.285, 3.73, 12.917], [7.992, 4.099, 11.055], [4.894, 8.566, 10.569], [6.847, 3.485, 12.072], [1.93, 8.438, 15.179], [10.412, 7.099, 12.642], [7.552, 6.72, 11.471], [2.45, 4.68, 5.8], [6.457, 4.384, 8.031], [3.416, 8.642, 6.263], [3.221, 0.674, 7.442], [8.437, 5.847, 9.171], [1.993, 8.897, 7.059], [6.089, 3.212, 6.98], [6.281, 4.862, 15.889], [8.752, 9.887, 7.324], [2.376, 6.126, 6.494], [6.188, 8.374, 7.814], [5.011, 3.895, 5.976], [3.828, 1.613, 9.934], [1.402, 7.032, 14.592], [4.657, 1.229, 11.317], [9.232, 0.253, 6.025], [8.491, 5.624, 10.772], [5.365, 3.552, 15.646], [0.744, 7.982, 7.586], [3.233, 3.182, 7.795], [9.786, 8.64, 7.497], [1.088, 7.545, 9.122], [7.53, 5.58, 7.818], [8.826, 3.444, 6.604], [0.48, 1.343, 7.642], [0.002, 1.269, 6.083], [3.533, 9.895, 5.233], [1.188, 7.105, 17.186], [3.462, 3.5, 6.196], [7.404, 2.807, 6.132], [4.726, 8.61, 7.197], [8.807, 0.345, 8.644], [3.287, 2.171, 5.289], [5.997, 4.873, 12.448], [3.953, 1.818, 8.344], [9.86, 1.034, 13.222], [2.821, 0.724, 5.836], [2.552, 5.734, 10.558], [9.991, 2.781, 5.676], [5.885, 2.315, 11.394], [9.069, 2.975, 8.146], [6.279, 6.526, 12.469], [6.768, 6.92, 7.396], [9.789, 1.638, 8.703], [0.836, 6.633, 6.656], [3.223, 2.652, 13.698], [7.237, 9.408, 7.15], [4.927, 10.104, 11.195], [10.359, 1.761, 10.19], [4.142, 3.617, 16.841], [3.229, 7.18, 5.582], [1.272, 0.677, 5.322], [6.532, 7.215, 13.86], [9.729, 8.487, 12.268], [6.064, 8.53, 9.428], [1.332, 3.67, 16.982], [8.914, 5.438, 19.109], [6.52, 10.443, 17.023], [10.041, 5.383, 22.718], [1.984, 5.388, 22.757], [7.552, 3.64, 20.949], [2.421, 1.823, 17.154], [0.836, 0.133, 22.338], [0.985, 8.946, 18.755], [10.078, 3.632, 20.76], [1.985, 8.882, 22.757], [9.963, 5.868, 11.551], [4.786, 5.394, 22.699], [10.398, 0.16, 18.635], [3.416, 8.887, 21.222], [10.292, 3.625, 18.592], [2.348, 5.486, 17.328], [1.191, 0.209, 16.866], [4.787, 1.894, 22.7], [0.925, 5.331, 18.855], [10.078, 7.134, 20.761], [4.827, 7.139, 20.74], [8.964, 1.84, 19.017], [3.66, 1.938, 18.977], [8.669, 5.39, 21.245], [3.728, 7.152, 17.062], [8.668, 1.89, 21.245], [0.836, 7.135, 22.339], [7.554, 7.142, 20.949], [6.077, 0.142, 22.332], [4.786, 8.892, 22.696], [2.361, 8.885, 17.181], [0.838, 3.634, 22.34], [2.298, 0.134, 20.939], [4.826, 3.638, 20.744], [3.71, 1.479, 12.625], [8.931, 7.158, 17.167], [3.661, 5.346, 19.016], [6.078, 3.641, 22.332], [2.432, 2.092, 15.009], [6.445, 7.275, 17.078], [7.226, 5.392, 22.762], [3.728, 0.118, 17.046], [2.3, 3.638, 20.942], [10.041, 8.89, 22.717], [7.682, 8.852, 17.615], [8.71, 3.714, 17.23], [1.988, 1.884, 22.757], [6.209, 8.903, 19.005], [6.078, 7.142, 22.329], [3.691, 8.885, 19.006], [2.095, 5.688, 15.197], [5.014, 7.18, 18.603], [7.693, 5.512, 17.361], [6.235, 2.236, 15.889], [3.417, 1.887, 21.225], [7.228, 1.894, 22.767], [7.55, 0.144, 20.95], [5.042, 3.59, 18.734], [7.226, 8.893, 22.763], [3.416, 5.389, 21.225], [5.079, 0.138, 18.556], [2.298, 7.137, 20.938], [8.668, 8.893, 21.243], [6.207, 5.274, 18.694], [0.987, 1.907, 18.712], [6.235, 1.996, 18.592], [4.825, 0.14, 20.744], [10.046, 1.884, 22.713], [10.076, 0.13, 20.758], [10.323, 7.126, 18.675], [7.85, 1.703, 17.138], [0.406, 10.453, 11.671], [6.058, 0.419, 15.153], [1.33, 3.916, 14.947], [7.858, 8.824, 13.361], [0.019, 0.66, 15.274], [8.883, 1.774, 15.387], [8.962, 8.837, 19.177], [3.022, 5.884, 12.345], [7.663, 2.742, 13.243], [7.399, 0.116, 13.872], [4.568, 3.423, 14.239], [5.71, 6.711, 15.418], [1.199, 3.896, 10.921]]}, "structure_after_r2SCAN": {"cell_angstrom": [10.5, 10.5, 28.0], "elements": "Si O O O O O Si O O O O O Si Si O Si O O O Si O O O Si O Si Si Si O O Si Si O Si Si Si O O O Si Si O Si O O Si O O O O O Si O Si O O O O Si O Si O Si O O O O O O O O O O O O O O O Hf Hf O O O O O Hf Hf Hf Hf O O O O O O O Hf O Hf Hf O Hf O Hf Hf O O O O O Hf O O O O O O Hf O O O Hf O O Hf Hf O Hf O O Hf O Hf Hf O Hf O O O O O O Hf Hf Pb Li Li Li Li O O Li O O O Li Pb", "tags": "1101111100111111100001001000011101100010000010000010101010100010111001111112221212212121112122112122222122211121121221121211111222122122111222111111111111111", "positions_angstrom": [[8.159, 1.334, 13.668], [1.378, 7.072, 12.694], [5.498, 1.942, 7.802], [4.982, 7.395, 11.642], [8.638, 10.356, 16.888], [3.441, 8.196, 9.803], [2.554, 6.869, 9.432], [10.029, 6.787, 14.112], [8.62, 5.064, 6.702], [3.021, 6.167, 8.009], [1.903, 3.589, 12.635], [7.787, 4.085, 10.896], [4.837, 8.575, 10.527], [6.681, 3.5, 11.962], [1.722, 8.428, 14.938], [10.217, 7.096, 12.483], [7.42, 6.695, 11.378], [2.45, 4.68, 5.8], [6.457, 4.384, 8.031], [3.416, 8.642, 6.263], [3.221, 0.674, 7.442], [8.451, 5.868, 9.13], [1.993, 8.897, 7.059], [6.089, 3.212, 6.98], [5.898, 4.837, 15.599], [8.752, 9.887, 7.324], [2.376, 6.126, 6.494], [6.188, 8.374, 7.814], [5.011, 3.895, 5.976], [3.722, 1.589, 9.903], [1.171, 7.013, 14.406], [4.523, 1.197, 11.28], [9.232, 0.253, 6.025], [8.361, 5.591, 10.707], [4.985, 3.53, 15.366], [0.744, 7.982, 7.586], [3.233, 3.182, 7.795], [9.786, 8.64, 7.497], [1.066, 7.522, 9.118], [7.53, 5.58, 7.818], [8.826, 3.444, 6.604], [0.48, 1.343, 7.642], [0.002, 1.269, 6.083], [3.533, 9.895, 5.233], [0.808, 7.044, 16.842], [3.462, 3.5, 6.196], [7.404, 2.807, 6.132], [4.726, 8.61, 7.197], [8.807, 0.345, 8.644], [3.287, 2.171, 5.289], [5.869, 4.882, 12.394], [3.953, 1.818, 8.344], [9.62, 0.888, 13.076], [2.821, 0.724, 5.836], [2.568, 5.731, 10.535], [9.991, 2.781, 5.676], [5.695, 2.327, 11.358], [9.069, 2.975, 8.146], [6.168, 6.524, 12.399], [6.768, 6.92, 7.396], [9.789, 1.638, 8.703], [0.836, 6.633, 6.656], [2.878, 2.596, 13.468], [7.237, 9.408, 7.15], [4.859, 10.102, 11.152], [10.35, 1.758, 10.19], [3.769, 3.577, 16.559], [3.229, 7.18, 5.582], [1.272, 0.677, 5.322], [6.449, 7.221, 13.782], [9.528, 8.468, 12.072], [6.038, 8.528, 9.422], [0.933, 3.63, 16.681], [8.529, 5.393, 18.794], [6.133, 10.398, 16.706], [9.643, 5.322, 22.404], [1.586, 5.328, 22.443], [7.154, 3.58, 20.635], [2.032, 1.777, 16.891], [0.438, 0.073, 22.024], [0.597, 8.875, 18.463], [9.68, 3.572, 20.446], [1.587, 8.822, 22.443], [9.816, 5.802, 11.477], [4.388, 5.334, 22.385], [10.006, 0.098, 18.333], [3.018, 8.827, 20.908], [9.902, 3.584, 18.281], [1.982, 5.425, 17.051], [0.819, 0.152, 16.6], [4.389, 1.834, 22.386], [0.54, 5.288, 18.556], [9.68, 7.074, 20.447], [4.429, 7.079, 20.426], [8.571, 1.778, 18.707], [3.271, 1.895, 18.68], [8.271, 5.33, 20.931], [3.362, 7.081, 16.794], [8.27, 1.83, 20.931], [0.438, 7.075, 22.025], [7.156, 7.082, 20.635], [5.679, 0.082, 22.018], [4.388, 8.832, 22.382], [2.01, 8.85, 16.932], [0.44, 3.574, 22.026], [1.9, 0.074, 20.625], [4.428, 3.577, 20.43], [3.49, 1.387, 12.522], [8.554, 7.107, 16.848], [3.278, 5.279, 18.724], [5.68, 3.581, 22.018], [2.081, 2.051, 14.77], [6.062, 7.22, 16.809], [6.828, 5.332, 22.448], [3.352, 0.08, 16.764], [1.902, 3.577, 20.628], [9.643, 8.83, 22.403], [7.293, 8.8, 17.306], [8.303, 3.664, 16.941], [1.59, 1.824, 22.443], [5.829, 8.864, 18.701], [5.68, 7.082, 22.015], [3.312, 8.831, 18.704], [1.867, 5.63, 14.916], [4.649, 7.116, 18.31], [7.318, 5.466, 17.047], [5.871, 2.216, 15.571], [3.019, 1.827, 20.911], [6.83, 1.833, 22.453], [7.152, 0.084, 20.636], [4.673, 3.537, 18.437], [6.828, 8.833, 22.449], [3.018, 5.329, 20.911], [4.709, 0.095, 18.25], [1.9, 7.077, 20.624], [8.27, 8.833, 20.929], [5.833, 5.205, 18.388], [0.587, 1.864, 18.423], [5.849, 1.942, 18.29], [4.427, 0.08, 20.43], [9.648, 1.824, 22.399], [9.678, 0.07, 20.444], [9.938, 7.074, 18.35], [7.477, 1.644, 16.84], [0.317, 10.386, 11.596], [5.685, 0.404, 14.838], [0.97, 3.88, 14.665], [7.68, 8.861, 13.147], [-0.296, 0.573, 15.027], [8.615, 1.729, 15.184], [8.572, 8.775, 18.866], [2.805, 5.812, 12.337], [7.554, 2.761, 13.083], [7.099, 0.13, 13.627], [4.171, 3.47, 13.969], [5.338, 6.694, 15.174], [1.068, 3.945, 10.584]]}, "run_times": ["melt and quench of 2 cells with the learned potential PET-MAD, 64 runs (157 atoms): 3,296 to 5,521 s each on 4 vCPUs (AMD EPYC, Intel Xeon).", "r²SCAN relaxation, 126 runs (157 atoms): 100 to 691 s each on 16 vCPUs (AMD EPYC, Intel Xeon).", "HSE06 single point, 4 runs (157 atoms): 333 to 671 s each on 16 vCPUs (AMD EPYC, Intel Xeon)."]}